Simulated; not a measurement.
{"formula": "BaSrO2", "space_group": "P4/mmm", "property": "refractive index and optical absorption", "method": {"name": "r²SCAN by independent particles, moved to HSE06's gap, without excitons, local fields, phonons or spin–orbit coupling", "program": "dft", "known_error": "In our tests on 54 crystals with direct gaps over 1.2 eV, it missed the refractive index measured below the gap by 3% on average, while Abbe numbers were about a quarter too high, and absorption near the edge was often only half the measured."}, "notes": ["The onsets share the error of HSE06's gap. In our tests on 150 semiconductors to which it gave 1 to 4 eV, HSE06 missed the measured gap by 0.3 eV on average, and was up to about 1 eV too narrow in ionic ones.", "The remaining notes are on the crystal's structure and ground state.", "The gap in r²SCAN is typically 20 to 30% too narrow, by our tests."], "caution": "Some of these results are doubtful; see the notes after them.", "values": {"refractive_index_at_long_wavelengths": 1.88, "electronic_permittivity": 3.52, "refractive_index_at_589_nm": 1.92, "birefringence_at_long_wavelengths": 0.0, "birefringence_at_589_nm": 0.0, "abbe_number": 31, "onset_of_direct_absorption_at_1_per_μm_eV": 3.97, "onset_above_band_gap_eV": 0.38, "onset_of_direct_absorption_at_10_per_μm_eV": 4.98, "direct_absorption_at_589_nm_per_μm": 0, "efficiency_of_an_ideal_solar_cell_0.5_μm_thick_by_direct_absorption_percent": 0.2}, "structure": {"cell": {"a": 3.8, "c": 5.368}, "sites": [["Ba", "1a", 0, 0, 0], ["Sr", "1d", 0.5, 0.5, 0.5], ["O", "1b", 0, 0, 0.5], ["O", "1c", 0.5, 0.5, 0]], "relaxed_in": "r²SCAN", "starting_structure": "a calculated one from the Materials Project"}, "ground_state": {"method": "r²SCAN", "program": "dft", "energy_above_hull_meV_per_atom": 52, "magnetic_order": "none"}, "notes_on_the_results": {"notes": ["Every transition is moved up by 0.97 eV, which makes the least direct gap 3.61 eV, as in HSE06. The band gap in HSE06 is 3.59 eV, and without phonons nothing is absorbed between the two.", "The transition across r²SCAN's least direct gap, at M, is weak: its Kane energy 2|p|²/m is 0.10 eV, as a mean over polarisations (0.00 across c and 0.31 along c). Several states lie at each end, and the Kane energy is summed over those at one end. The first transition at that point whose mean Kane energy is 1 eV or more lies 0.86 eV higher.", "Direct absorption that is under 1 per μm, but can still matter in a thick piece, begins at the least direct gap of 3.61 eV.", "Some polarisation reaches 1 per μm at 3.75 eV, and at 3.98 eV all of them do, a spread of 0.23 eV. By axis, it is first reached at 3.98 eV across c and 3.75 eV along c.", "Up to 11 eV, the mean ε₂, smoothed, has a peak of 5.0 at 10.2 eV.", "Spin–orbit coupling, which is left out, narrows the least direct gap by 0.12 eV, and may move the onsets by as much.", "The remaining notes are on the crystal's structure and ground state.", "Another structure of this formula, one from the Materials Project in space group R-3m, lies 29 meV per atom below the crystal."]}, "run_times": {"this_property": ["HSE06 single point with band energies (4 atoms, 108 k-points, bands at 3 k-points): 8 s on 16 vCPUs (AMD EPYC).", "r²SCAN single point with independent-particle optics, 2 runs (4 atoms, 216 k-points): 5 s (1 k-point for the optics, 18 empty bands) and 16 s (26 empty bands) on 4 vCPUs (AMD EPYC).", "Together these used 3.5 vCPU-minutes."]}}